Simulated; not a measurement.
{"formula": "AlICl6", "space_group": "P2_1", "property": "point defect", "of": {"defect": "interstitial Li"}, "method": {"name": "HSE06 supercell at one k-point, with the atoms held where r²SCAN+rVV10 left them after a search in PBEsol, and corrected for its size", "program": "VASP 6.6.1, with our DFT code for the band gap and the permittivities, and pydefect 0.10.1 for the correction", "known_error": "This sort of defect wasn't checked systematically, but donors' levels deeper than 0.1 eV were 0.3 eV from measured ones on average, and anion vacancies' 0.5 eV."}, "notes": ["Charges from +1 to −1 were calculated, in a supercell of 48 atoms whose images lie 9.8 Å apart. There, at one k-point, VASP relaxed six defect structures with PBEsol, and then, with r²SCAN+rVV10, the best at each charge that the defect held. A relaxation stops, often at its first step in the second functional, once it is predicted to gain under 4 meV more in the first or 8 meV in the second, and that gain is counted. One that runs out of steps may have up to 50 meV left. The size correction (after Kumagai and Oba) uses a static permittivity of 4.1 to 7.1 by axis.", "The study in r²SCAN has these doubts. A charge more negative than 0 would be unusual for this defect, and isn't counted. Its last electrons may be trapped on the host's atoms beside it. Whether a charge more negative than +1 is stable isn't known, since that turns on an energy that this method can't give. The hybrid ran only on its structures, so a level beside a charge of −1 isn't settled here either.", "Only a few of its possible places were calculated, so a lower one may have been missed. Only the nearest neighbours are listed, so longer bonds may be left out.", "The remaining notes are on the crystal's structure and ground state.", "The gap of a halide in r²SCAN+rVV10 is typically 25 to 35% too narrow, by our tests.", "With spin–orbit coupling a gap in r²SCAN+rVV10 is usually too narrow, so it needn't be nearer the real one than the gap without."], "caution": "Some of these results are doubtful; see the notes after them.", "structure": {"cell": {"a": 6.052, "b": 10.849, "c": 6.981, "beta": 97.88}, "sites": [["Al", "2a", 0.0867, 0, 0.0215], ["I", "2a", 0.4856, 0.3422, 0.3062], ["Cl", "2a", 0.1888, 0.1272, 0.8224], ["Cl", "2a", 0.1932, 0.8138, 0.9521], ["Cl", "2a", 0.1998, 0.04, 0.315], ["Cl", "2a", 0.2005, 0.3868, 0.4915], ["Cl", "2a", 0.2778, 0.4924, 0.0007], ["Cl", "2a", 0.3053, 0.714, 0.4681]], "relaxed_in": "r²SCAN+rVV10", "starting_structure": "a measured one from the Crystallography Open Database"}, "values": {"host_band_gap_eV": 3.42, "stable_charges": [1], "further_charges_may_be_stable": true, "transition_levels": []}, "ground_state": {"method": "r²SCAN+rVV10", "program": "our DFT code", "energy_above_hull_meV_per_atom": 9, "magnetic_order": "none"}, "notes_on_the_results": {"notes": ["VASP then ran HSE06 on three of the defect's structures and on the perfect cell, with the atoms held. Those are the states that were stable in r²SCAN or might become so, and the hybrid hasn't tested any other charge. The valence-band top is the perfect cell's highest level, moved by r²SCAN's step from its k-point to the true top, and the gap of 3.4 eV is HSE06's by our DFT code. These values leave out spin–orbit coupling, which narrows the ground state's gap by 0.12 eV.", "As the Fermi level rises through the gap, the defect's charge seems to go from +1 to −1. (+1/−1) isn't settled, and came out 1.92 eV above the valence-band top and 1.50 eV below the conduction-band bottom. It takes more than one electron at once (negative U), and there the charge 0 lies 0.22 eV higher.", "Counting from the valence-band top, the study from r²SCAN+rVV10's energies, in the same gap, has (+1/−1) at 1.89 eV. Not all of that study's levels are settled.", "At a charge of +1, it has 4 Cl at 2.38 to 2.43 Å. At a charge of −1, it has 4 Cl at 2.38 to 2.64 Å and 1 I at 2.73 Å, and one I atom has moved 1.5 Å away from it.", "HSE06 often makes so wide a gap too narrow, by a few tenths of an eV or, in the widest, by over 2 eV, so levels may lie further from one edge or both than is given, and one just inside the true gap may be missed."]}, "run_times": {"this_property": ["Our DFT code, r²SCAN single point (16 atoms, 24 k-points): 13 s on 4 vCPUs (Intel Xeon).", "Our DFT code, r²SCAN single point (16 atoms, 90 k-points): 26 s on 16 vCPUs (Intel Xeon).", "Our DFT code, r²SCAN single point with band energies (16 atoms, 24 k-points, bands at 79 k-points): 21 s on 16 vCPUs (Intel Xeon).", "Our DFT code, r²SCAN single point with band energies, 2 runs (16 atoms): 25 s (48 k-points, bands at 4 k-points) and 28 s (24 k-points, bands at 15 k-points) on 4 vCPUs (Intel Xeon).", "Our DFT code, HSE06 single point with band energies (16 atoms, 24 k-points, bands at 3 k-points): 2.2 min on 16 vCPUs (Intel Xeon).", "Our DFT code, r²SCAN DFPT Γ-point phonons, permittivity and Born charges with their ground state (16 atoms, 40 k-points, 192-point k-mesh for the field's response in a reduced basis): 22 min on 16 vCPUs (Intel Xeon).", "pydefect, finite-size charge corrections, 8 runs: 2 to 3 s each on 4 vCPUs (AMD EPYC), summing to 22 s.", "Its runs, timed or not, include those on the perfect crystal, and the semilocal search for the defect's structures."]}}